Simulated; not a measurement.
{"material": "amorphous Si₃₈B₃₄Al₂₈ oxide", "family": "silicate glasses and oxynitrides", "design": {"base": "Si", "second": "Al", "second_percent": 28, "third": "B", "third_percent": 34, "fourth": null, "fourth_percent": 0, "nitrogen": 0}, "nominal_atomic_percent": {"Al": 10.41, "B": 12.64, "O": 62.83, "Si": 14.13}, "method": "One cell of this glass, which learned potentials quenched from the melt and DFT then relaxed. One cell's values scatter about the glass's. Springs kept the hot anions from pairing. So fast a quench leaves more disorder than a real glass has, and the composition may really crystallise or unmix. VASP then calculated the cells in r²SCAN+rVV10 at one k-point, without spin. A learned potential proposes how the ions follow a strain or a field, and directions in which it slides are pinned. That can leave one cell's modulus a fifth too high. The moduli are Voigt's averages, an upper bound. Neighbours are counted within 1.32 times the cation's usual distance to its three nearest anions, and their means are over the cations. The mean bond length averages each kind of bond's median. The formation energy is from the elements' crystals and molecules, with no correction. The electrons' responses are plain r²SCAN's. The spectrum is of independent electrons on a finer mesh, with the empty bands raised by HSE06's shift. Tauc's line is fitted where α is 30,000 to 200,000 per cm, and no gap is given where it ends well below the cells' lowest transitions. The index is at 633 nm, from ε∞ in a finite field, with that spectrum's dispersion.", "check_against_measurements": {"summary": "Against measurements on dense films and bulk glasses of oxides and oxynitrides, this method's mean error, and its root-mean-square error in a change, were: density 1% low and 5% (45 cases); Young's modulus 18% low and 21% (29 cases); index 1% high and 3% (34 cases); dielectric constant κ 3% low and 37% (76 cases); Tauc gap 13% low and 23% (31 cases, and 1 with no value). Over amorphous materials of all sorts, they were 1% high and 2% for 50 bond lengths, and 1% high and 13% for 53 coordination numbers. No formation energy or thermal conductivity was compared.", "properties": {"density": {"bar": "met", "least_change_taken_as_resolved": "12%"}, "Young's modulus": {"bar": "missed, with an error in a change of 21% (23% among films), against a bar of 11% and 64% for predicting no change", "least_change_taken_as_resolved": "26%"}, "refractive index": {"bar": "missed, with an error in a change of 4.1% among films, against a bar of 3.5% and 19% for predicting no change", "least_change_taken_as_resolved": "7%"}, "dielectric constant κ": {"bar": "missed, with an error in a change of 37% (45% among films), against a bar of 15% and 90% for predicting no change", "least_change_taken_as_resolved": "57%"}, "Tauc gap": {"bar": "missed, with an error in a change of 23%, against a bar of 9% and 39% for predicting no change", "least_change_taken_as_resolved": "26%"}, "mean bond length": {"bar": "missed, with an error in a change of 2.7% among films, against a bar of 2% and 22% for predicting no change", "least_change_taken_as_resolved": "4%"}, "mean coordination number": {"bar": "missed, with an error in a change of 13% (15% among films), against a bar of 10% and 69% for predicting no change", "least_change_taken_as_resolved": "17%"}}}, "atoms_in_the_cell": {"Al": 10, "B": 12, "O": 61, "Si": 14}, "density_g_per_cm3": 2.123, "youngs_modulus_gpa": 52.124, "mean_coordination": 3.667, "mean_bond_length_angstrom": 1.597, "formation_energy_ev_per_atom": -2.846, "bulk_modulus_gpa": 38.294, "shear_modulus_gpa": 20.471, "failures": [], "structure_from_the_learned_potential": {"cubic_cell_side_angstrom": 11.13, "positions_angstrom": {"Al": [[8.424, 4.861, 1.471], [0.985, 11.092, 8.517], [2.466, 10.392, 6.003], [10.325, 10.072, 6.807], [6.283, 8.972, 11.085], [5.245, 2.848, 7.976], [0.171, 3.583, 2.646], [9.348, 7.543, 0.091], [4.718, 3.671, 3.838], [10.625, 3.115, 0.064]], "B": [[1.325, 1.232, 1.437], [2.467, 7.74, 4.709], [3.12, 1.339, 4.914], [2.543, 5.57, 9.746], [2.728, 1.851, 7.405], [4.091, 8.879, 6.679], [9.075, 5.472, 5.384], [4.462, 6.677, 10.818], [5.529, 0.13, 9.316], [8.788, 9.724, 10.53], [7.359, 3.551, 3.387], [6.595, 5.384, 5.281]], "O": [[3.861, 10.138, 7.066], [6.887, 1.162, 1.27], [2.668, 6.901, 1.98], [0.526, 0.156, 1.175], [1.044, 10.175, 9.977], [6.329, 6.726, 5.164], [7.453, 3.67, 0.596], [4.893, 2.87, 0.449], [7.994, 8.599, 10.505], [1.688, 8.46, 3.816], [8.478, 10.85, 9.925], [9.286, 2.379, 6.222], [8.561, 6.503, 1.101], [6.105, 3.049, 2.82], [7.039, 9.204, 5.511], [5.119, 8.089, 6.963], [5.724, 10.181, 9.915], [2.969, 8.554, 5.745], [5.339, 3.993, 9.23], [10.347, 0.216, 8.18], [3.223, 9.574, 2.102], [10.69, 6.998, 10.356], [7.48, 10.972, 3.62], [3.743, 4.646, 2.855], [9.464, 10.362, 5.355], [9.973, 3.938, 1.516], [0.951, 8.714, 1.178], [9.934, 4.575, 4.822], [2.59, 1.054, 1.938], [9.941, 6.001, 8.115], [8.137, 2.64, 4.005], [2.949, 0.02, 4.307], [5.072, 7.83, 11.066], [8.248, 1.796, 8.472], [5.015, 0.224, 2.749], [0.979, 10.226, 6.897], [1.424, 5.761, 8.982], [0.841, 2.513, 1.249], [9.501, 6.737, 5.686], [6.561, 2.855, 6.879], [3.771, 2.316, 4.389], [9.942, 8.604, 7.588], [10.821, 2.442, 3.885], [2.752, 6.45, 4.542], [10.182, 1.653, 10.391], [10.668, 4.328, 10.016], [1.145, 4.939, 2.971], [2.912, 4.326, 10.245], [7.723, 4.785, 3.065], [6.677, 9.706, 1.453], [7.643, 7.396, 7.422], [5.664, 4.475, 4.991], [2.479, 1.164, 6.127], [3.334, 6.666, 10.002], [7.414, 0.513, 6.246], [4.968, 5.512, 0.201], [9.938, 9.433, 0.16], [7.839, 5.002, 5.747], [5.307, 1.219, 8.765], [2.029, 1.32, 8.421], [3.624, 2.808, 7.352]], "Si": [[7.849, 1.942, 6.891], [2.557, 5.659, 3.064], [9.273, 7.196, 7.244], [6.562, 11.048, 2.289], [9.329, 0.953, 9.264], [0.419, 9.942, 0.281], [2.119, 8.384, 2.225], [6.592, 7.858, 6.273], [9.572, 2.977, 4.749], [4.525, 4.139, 10.585], [3.467, 11.045, 2.685], [7.874, 10.548, 5.141], [10.97, 5.754, 9.372], [6.341, 2.69, 1.16]]}}, "structure_relaxed_by_dft": {"cubic_cell_side_angstrom": 11.143, "positions_angstrom": {"Al": [[8.443, 4.868, 1.472], [0.978, 11.088, 8.527], [2.467, 10.414, 6.002], [10.341, 10.092, 6.803], [6.286, 8.984, 11.096], [5.252, 2.847, 7.99], [0.177, 3.58, 2.647], [9.353, 7.565, 0.085], [4.728, 3.672, 3.836], [10.637, 3.127, 0.069]], "B": [[1.317, 1.228, 1.429], [2.478, 7.75, 4.717], [3.128, 1.353, 4.919], [2.546, 5.572, 9.767], [2.725, 1.853, 7.424], [4.109, 8.91, 6.682], [9.085, 5.47, 5.394], [4.468, 6.686, 10.845], [5.529, 0.124, 9.323], [8.791, 9.75, 10.558], [7.375, 3.564, 3.389], [6.599, 5.384, 5.297]], "O": [[3.865, 10.17, 7.07], [6.895, 1.167, 1.276], [2.666, 6.905, 1.983], [0.516, 0.158, 1.155], [1.028, 10.167, 9.984], [6.339, 6.729, 5.187], [7.468, 3.674, 0.606], [4.904, 2.869, 0.455], [7.996, 8.618, 10.516], [1.682, 8.464, 3.825], [8.493, 10.883, 9.962], [9.29, 2.368, 6.221], [8.594, 6.508, 1.1], [6.116, 3.055, 2.822], [7.06, 9.211, 5.512], [5.139, 8.123, 6.97], [5.725, 10.186, 9.922], [2.994, 8.581, 5.733], [5.36, 3.988, 9.248], [10.353, 0.198, 8.192], [3.22, 9.579, 2.109], [10.691, 7.045, 10.342], [7.481, 10.991, 3.625], [3.768, 4.658, 2.848], [9.478, 10.386, 5.351], [9.984, 3.937, 1.529], [0.938, 8.725, 1.195], [9.949, 4.57, 4.838], [2.579, 1.044, 1.944], [9.961, 6.013, 8.115], [8.159, 2.651, 3.997], [2.957, 0.024, 4.31], [5.079, 7.839, 11.102], [8.258, 1.788, 8.473], [5.018, 0.218, 2.741], [0.979, 10.243, 6.895], [1.419, 5.761, 9.01], [0.835, 2.513, 1.248], [9.504, 6.742, 5.689], [6.563, 2.854, 6.887], [3.776, 2.327, 4.388], [9.953, 8.621, 7.573], [10.846, 2.437, 3.889], [2.766, 6.457, 4.544], [10.202, 1.677, 10.384], [10.657, 4.365, 10.057], [1.162, 4.927, 2.98], [2.926, 4.324, 10.259], [7.731, 4.799, 3.063], [6.691, 9.727, 1.444], [7.656, 7.405, 7.435], [5.67, 4.475, 4.992], [2.485, 1.173, 6.133], [3.334, 6.673, 10.031], [7.412, 0.509, 6.248], [4.974, 5.512, 0.207], [9.937, 9.445, 0.178], [7.848, 4.994, 5.752], [5.324, 1.219, 8.776], [2.017, 1.308, 8.43], [3.627, 2.808, 7.385]], "Si": [[7.85, 1.94, 6.895], [2.571, 5.66, 3.069], [9.286, 7.208, 7.249], [6.57, 11.064, 2.289], [9.344, 0.957, 9.271], [0.408, 9.945, 0.282], [2.114, 8.389, 2.232], [6.607, 7.871, 6.284], [9.595, 2.968, 4.752], [4.539, 4.137, 10.6], [3.467, 11.054, 2.689], [7.884, 10.561, 5.143], [10.976, 5.778, 9.385], [6.351, 2.696, 1.168]]}}, "run_times": ["melt and quench on the learned potential PET-MAD-S 1.6, 6 runs (97 to 102 atoms): 2,773 to 7,782 s each on 4 vCPUs (AMD EPYC, Intel Xeon).", "r²SCAN+rVV10 relaxation in VASP, 6 runs (97 to 102 atoms): 189 to 561 s each on 16 vCPUs (AMD EPYC, Intel Xeon).", "r²SCAN response to a field in VASP, 4 runs (97 to 102 atoms): 682 to 1,492 s each on 16 vCPUs (AMD EPYC, Intel Xeon).", "r²SCAN response to a field in VASP (again, by damped steps, as the Born charges had missed their sum rule), 3 runs (97 to 102 atoms): 1,455 to 2,037 s each on 16 vCPUs (AMD EPYC, Intel Xeon).", "r²SCAN+rVV10 force constants in VASP, 4 runs (97 to 102 atoms): 389 to 503 s each on 16 vCPUs (AMD EPYC, Intel Xeon).", "r²SCAN+rVV10 elastic constants in VASP, 6 runs (97 to 102 atoms): 783 to 1,058 s each on 16 vCPUs (AMD EPYC, Intel Xeon).", "HSE06 levels in VASP, 4 runs (97 to 102 atoms): 100 to 159 s each on 16 vCPUs (AMD EPYC, Intel Xeon).", "r²SCAN optical spectrum in VASP, 4 runs (97 to 102 atoms): 415 to 799 s each on 16 vCPUs (AMD EPYC, Intel Xeon)."]}